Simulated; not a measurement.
{"formula": "ZnGeN2", "space_group": "Pna2_1", "property": "barrier to an ion's migration", "of": {"ion": "Zn", "charge": 2, "mechanism": "interstitial", "path": "the easiest"}, "method": {"name": "r²SCAN in a supercell, on paths from nudged elastic bands in the learned potential PET-OMat", "program": "The DFT code, with UPET 0.3.1 and ASE 3.30 for the paths", "known_error": "For insulators' own interstitials we have compared only four barriers with measurements, and plain r²SCAN was 0.2 to 0.4 eV too low for F in three fluorites, and 0.06 for Ag in AgBr."}, "notes": ["The barrier is the least energy, above the lowest form of one isolated interstitial, at which the hops that were found join into an endless path. The energy to make the interstitial, its binding to other defects, and zero-point motion are left out.", "Each energy has its own size correction, for the strain between the defect and its periodic copies, which the potential finds in a cell of 256 atoms.", "Within one search, any second potential only recalculates the energies, with no atom moved, and its figures aren't given here.", "The search follows a limited number of forms and hops, and can miss a lower path.", "Fixed settings of the search for hops, unless a run says otherwise: BFGS relaxes the defect's forms to 0.015 eV/Å or for 150 steps, whichever comes first. A band starts with 5 to 9 images between its ends, and has springs of 1 eV/Å² and the improved tangent. FIRE moves it to 0.3 eV/Å or for 25 steps, and then, with its top image climbing and looser limits for the others, to 0.04 eV/Å or for 80 steps. A band that passes a resting place is split there. A top image that hasn't settled is then moved on its own, by BFGS. A hop is given up if its ends relax to other places, if over 0.12 eV/Å is left on its top image, or if an atom jumps over 2.2 Å between images. In a larger cell BFGS relaxes each form and saddle to 0.01 eV/Å or for 110 steps, with a saddle kept from moving along its band. Any band still running 120 minutes into the search is stopped, and so is any relaxation at 180 minutes.", "Fixed settings of DFT's correction of a hop: it takes up to 10 quasi-Newton steps, which start from the potential's force constants and move no atom over 0.2 Å. They end once the next is predicted to change the energy by under 0.02 eV, or 0.06 after the last that is allowed, and that change is added. A saddle whose first forces reach 0.15 eV/Å (rms) is also tested by a step off it, if any step is left.", "The remaining notes are on the crystal's structure and ground state.", "The gap in r²SCAN is typically 20 to 30% too narrow, by our tests."], "structure": {"cell": {"a": 5.447, "b": 6.425, "c": 5.187}, "sites": [["Zn", "4a", 0.0837, 0.1245, 0], ["Ge", "4a", 0.0766, 0.6254, 0.0009], ["N", "4a", 0.0661, 0.61, 0.3596], ["N", "4a", 0.0979, 0.1403, 0.393]], "relaxed_in": "r²SCAN", "starting_structure": "a measured one from the Crystallography Open Database"}, "values": {"barrier_eV": 0.16, "path_crosses_the_crystal": "along ⟨011⟩, or along a like direction in a separate row", "hops_calculated_in_DFT": [{"between": "form A and form A", "atoms_move_by_Å": [2.35, 2.3], "saddle_above_the_lowest_form_eV": 0.16}], "neighbours_of_the_ion_that_moves_farthest": {"at_the_limiting_saddle": "3 N at 1.85 to 2.12 Å, 1 more N at 2.40 Å and 2 Ge at 2.58 to 2.70 Å", "nearest_other_atom_there": "Zn at 2.25 Å", "nearest_N_there_had_they_not_moved": "1.64 to 2.14 Å", "nearest_N_when_it_is_on_its_lattice_site": "4 at 2.04 Å"}, "size_correction_in_the_barrier_eV": 0.0, "by_the_learned_potential_alone": {"barrier_eV": 0.18, "energies_along_the_limiting_hop_without_size_correction_eV": [0.0, 0.05, 0.11, 0.15, 0.14, 0.18, 0.12, 0.09, 0.01], "limiting_hop_bows_by_Å": 0.5}}, "ground_state": {"method": "r²SCAN", "program": "dft", "energy_above_hull_meV_per_atom": 0, "magnetic_order": "none"}, "notes_on_the_results": {"notes": ["The supercell has 64 atoms and repeats every 9.9 Å, with the crystal's lattice held. The interstitial is made by adding Zn²⁺, against a uniform background charge, so no polaron goes with it. PET-MAD was tried first, but didn't reach the saddle of a hop that might decide the barrier.", "The potential's own values, the hops' lengths and the size corrections come from structures that the learned potential PET-OMat relaxed and DFT didn't. The potential was trained on PBE, and has no notion of charge.", "As the potential relaxes it, without DFT, the interstitial can rest in several forms. Form A is at (0.33, 0.38, 0.18), with 4 N at 1.95 to 2.27 Å, 1 more N at 2.40 Å and 3 Ge at 2.47 to 2.84 Å. Form B, which is 0.17 eV higher, is a pair of Zn atoms 2.30 Å apart, in place of one on a site of Zn.", "On the potential's interstitial and saddle, r²SCAN found forces of 0.11 eV/Å (rms). Relaxing them in r²SCAN moved atoms by up to 0.06 Å. That took 1 step for the interstitial and 1 step for the saddle.", "Joining hops into one network in all three directions takes 0.28 eV, by a calculation that rests partly on structures which only the potential PET-MAD relaxed."]}, "run_times": {"this_property": ["The learned potential PET-MAD, relaxations and nudged elastic bands for an interstitial's hops (65 atoms, at least 14 paths, minima and saddles relaxed again with 257 atoms): 25 min on 16 vCPUs (AMD EPYC).", "The learned potential PET-OMat, relaxations and nudged elastic bands for an interstitial's hops (65 atoms, at least 14 paths, minima and saddles relaxed again with 257 atoms): 19 min on 16 vCPUs (AMD EPYC).", "The learned potential PET-OMat, finite-difference Hessian to precondition DFT's steps, 2 runs (65 atoms): 30 to 31 s each on 4 vCPUs (Intel Xeon).", "r²SCAN single point, 4 runs (65 atoms, 1 k-point, charged cell): 22 to 32 s each on 4 vCPUs (AMD EPYC), summing to 1.9 min.", "Together these used 12 vCPU-hours."]}}